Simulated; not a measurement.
{"formula": "Mg3VO4", "space_group": "Cmmm", "property": "lattice thermal conductivity", "of": {"temperature_K": 600}, "method": {"name": "the phonons' Boltzmann equation with three-phonon, four-phonon and isotope scattering but none by spins, and wave-like tunnelling between branches, on forces from r²SCAN+U", "program": "The DFT code, phono3py 4.13 and FourPhonon 1.3, with our own scripts for the force constants", "known_error": "In our test of r²SCAN near 300 K on 44 crystals that are bonded in three dimensions, it lay typically 13% above single crystals' measured values and 50% above polycrystals', and one in ten was off by a factor of 2. None of those was a metal or a magnet, or held hydrogen."}, "notes": ["The crystal is taken as perfectly ordered, and any mixing of its elements on one kind of site, as in a solid solution, would usually lower the conductivity, and greatly if their masses differ widely.", "The conductivity is a mean over directions, for the perfect lattice as it is at 0 K, whether or not that survives to this temperature.", "The force constants were fitted to the forces in 68 randomly displaced supercells, with Born charges found by perturbation theory with PBEsol+U, on the crystal as relaxed in that, with a U of 2.4 eV on V.", "The strongest bonds set the cubic forces' share, which says little of a loosely held atom.", "The carriers' medians are weighted by the heat that each mode carries, and that of the free path needn't be the product of the other two. These medians follow whichever modes still carry the heat, so more scattering can raise them.", "Branches are counted from the lowest at each wavevector.", "The phonons' mesh has 1,190 wavevectors, and a listed mode's share of the heat is that of all its equivalent wavevectors together. The modes nearest Γ also stand for the longer waves that the mesh misses, so their shares, and those of the lowest frequencies, depend on the mesh.", "Tunnelling between branches is in the conductivity, and is left out of the shares of the heat and of the medians.", "The grains' walls are taken to scatter every phonon. The values by axis within one grain have the bulk crystal's tunnelling.", "An element's sites are numbered in the order in which the structure lists them.", "The heat capacity and the diffusivity too are the vibrations' alone.", "Wavevectors q are in the reciprocal axes of the conventional cell.", "The remaining notes are on the crystal's structure and ground state.", "In our tests on oxides, the gap in r²SCAN with a U missed measured ones by 0.5 eV on average, and was about as often too wide as too narrow.", "r²SCAN+U can choose the wrong magnetic order, or give one to a crystal that really has none."], "caution": "The crystal's structure or ground state is in some doubt; see the notes after the results.", "structure": {"cell": {"a": 6.017, "b": 8.494, "c": 2.976}, "sites": [["Mg", "2a", 0, 0, 0], ["Mg", "4f", 0.25, 0.25, 0.5], ["V", "2b", 0.5, 0, 0], ["O", "4h", 0.2414, 0, 0.5], ["O", "4i", 0, 0.2467, 0]], "relaxed_in": "r²SCAN+U (U = 1 eV on V)", "starting_structure": "a calculated one from the Open Quantum Materials Database"}, "values": {"conductivity_W_per_m_K": 14, "conductivity_by_axis_W_per_m_K": {"a": 14, "b": 12, "c": 16}, "isotopically_pure_conductivity_W_per_m_K": 14, "conductivity_in_100_nm_grains_W_per_m_K": 9.7, "conductivity_by_axis_within_one_100_nm_grain_W_per_m_K": {"a": 9.7, "b": 8.2, "c": 11}, "frequency_below_which_heat_is_carried_in_100_nm_grains_cm-1": {"50%": 197, "90%": 376}, "percent_of_heat_by_the_lowest_three_branches_in_100_nm_grains": 62, "lattice_thermal_diffusivity_mm2_per_s": 3.4, "isochoric_heat_capacity_MJ_per_m3_K": 4.04, "heat_carriers": {"median_free_path_nm": 19, "median_speed_km_per_s": 5.1, "median_lifetime_ps": 3.3, "percent_of_heat_capacity_that_carries_half_the_heat": 1.2}, "frequency_below_which_heat_is_carried_cm-1": {"50%": 148, "90%": 346}, "percent_of_heat_by_frequency_cm-1": {"0 to 50": 15, "50 to 100": 21, "100 to 150": 15, "150 to 200": 14, "200 to 250": 12, "250 to 300": 7, "300 to 350": 8, "350 to 400": 4, "400 to 450": 2, "over 450": 3}, "percent_of_heat_by_branch": {"1": 29, "2": 26, "3": 17, "4": 3, "5": 3, "6": 2, "7 to 24": 19}, "modes_that_carry_the_most_heat": [{"branch": 2, "at": "q = (0, 1/5, 0)", "equivalent_wavevectors": 2, "frequency_cm-1": 43, "speed_km_per_s": 5.5, "lifetime_ps": 98, "percent_of_heat": 4.0}, {"branch": 1, "at": "q = (0, 0, 1/17)", "equivalent_wavevectors": 2, "frequency_cm-1": 36, "speed_km_per_s": 5.5, "lifetime_ps": 120, "percent_of_heat": 3.9}, {"branch": 1, "at": "q = (1/7, 0, 1/17)", "equivalent_wavevectors": 4, "frequency_cm-1": 57, "speed_km_per_s": 5.4, "lifetime_ps": 52, "percent_of_heat": 3.4}, {"branch": 1, "at": "q = (0, 1/5, 0)", "equivalent_wavevectors": 2, "frequency_cm-1": 43, "speed_km_per_s": 5.5, "lifetime_ps": 78, "percent_of_heat": 3.2}, {"branch": 1, "at": "q = (1/7, 0, 0)", "equivalent_wavevectors": 2, "frequency_cm-1": 44, "speed_km_per_s": 5.5, "lifetime_ps": 74, "percent_of_heat": 3.1}, {"branch": 2, "at": "q = (1/7, 0, 1/17)", "equivalent_wavevectors": 4, "frequency_cm-1": 57, "speed_km_per_s": 5.4, "lifetime_ps": 38, "percent_of_heat": 2.5}, {"branch": 3, "at": "q = (1/7, 1/5, 0)", "equivalent_wavevectors": 4, "frequency_cm-1": 101, "speed_km_per_s": 8.9, "lifetime_ps": 8.8, "percent_of_heat": 1.6}, {"branch": 3, "at": "q = (0, 0, 1/17)", "equivalent_wavevectors": 2, "frequency_cm-1": 59, "speed_km_per_s": 8.8, "lifetime_ps": 17, "percent_of_heat": 1.4}], "heat_capacity_weighted_anharmonic_linewidth_percent_of_frequency": 1.9, "cubic_forces_at_classical_thermal_displacements_percent_of_harmonic": 19, "four_phonon_percent_of_heat_carrying_phonons_scattering": 14, "tunnelling_percent_of_conductivity": 5}, "ground_state": {"method": "r²SCAN+U", "program": "dft", "energy_above_hull_meV_per_atom": 6, "magnetic_order": "antiferromagnetic"}, "notes_on_the_results": {"notes": ["The forces are those of the antiferromagnetic state that was calculated, at 0 K. Its spins then have less symmetry than the crystal, so the fit averages the force constants over their domains, and misses the harmonic forces by 0.7%. Heat that the spins carry is left out, and so is their scattering of phonons. That scattering would lower the lattice's part, above all where the spins are disordered. In our test at 300 K, MnF₂, MnO and MnTe, and NiO and Fe₂O₃ with a U, came out at 0.7 to 1.4 times their measured conductivities, but Cr₂O₃ at 3.4 times.", "The conductivity would be 24% higher without four-phonon scattering, and unchanged in the relaxation-time approximation.", "Our own correction for the longest sound waves, which phono3py's mesh samples poorly, gives 11% of the conductivity.", "Tunnelling isn't calculated again for the mean values without four-phonon scattering, with one isotope of each element and in grains, but is held at 0.72 W/(m K).", "By the fitted force constants, the lowest optical mode at Γ is 255 cm⁻¹, moving the atoms mostly along c, with 51% of its kinetic energy on V, 37% on Mg (36% on Mg2) and 12% on O; and the lowest mode of the waves that double the cell, at q = (1/2, 1/2, 0), is 164 cm⁻¹, with 51% of its kinetic energy on V, 25% on O (13% on O2 and 12% on O1) and 24% on Mg (24% on Mg2).", "A separate calculation of its harmonic spectrum, by frozen waves, found no imaginary mode at its own wavevectors.", "The remaining notes are on the crystal's structure and ground state.", "The lowest calculated mixture of competing phases rests on the fitted energy of V, with which that metal's compounds are usually off by 0.1 eV for each of its atoms, and seldom by over 0.3. Alloys and other metal-rich compounds of V are left out in r²SCAN+U, and one of them might lower the mixture."]}, "run_times": {"this_property": ["Drawing of randomly displaced supercells: 2 s on 4 vCPUs (AMD EPYC).", "r²SCAN+U single point, 68 runs (spin-polarised): from 7 s (48 atoms, 2×2×2 k-mesh) to 54 s (80 atoms, 9 k-points) on 16 vCPUs, summing to 20 min.", "r²SCAN+U single point, 4 runs (48 atoms, spin-polarised): from 24 s (4 k-points) to 52 s (6 k-points) on 4 vCPUs (AMD EPYC), summing to 2.7 min.", "PBEsol+U single point (16 atoms, 72 k-points, spin-polarised): 11 s on 4 vCPUs (AMD EPYC).", "PBEsol+U single point (16 atoms, 245 k-points, spin-polarised): 8 s on 16 vCPUs (AMD EPYC).", "PBEsol+U relaxation (16 atoms, 72 k-points, spin-polarised, 5 steps): 7 s on 16 vCPUs (AMD EPYC).", "PBEsol+U single point with band energies, 2 runs (16 atoms, 245 k-points, spin-polarised): 9 s (bands at 19 k-points) and 11 s (bands at 113 k-points) on 16 vCPUs (AMD EPYC).", "PBEsol+U DFPT permittivity and Born charges with their ground state (16 atoms, 100 k-points, 144-point k-mesh for the field's response in a reduced basis, spin-polarised): 2.2 min on 16 vCPUs (AMD EPYC).", "phono3py and FourPhonon, phonon Boltzmann transport with three-phonon scattering and randomly sampled four-phonon processes, after a fit of force constants to given forces (8 atoms, 1,190 three-phonon q-points): 2.8 min on 16 vCPUs (AMD EPYC).", "Together these used 7.0 vCPU-hours."]}}